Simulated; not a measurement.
{"formula": "MnP2S6", "space_group": "R3", "property": "band gap", "method": {"name": "HSE06, without phonons or spin–orbit coupling", "program": "dft", "known_error": "In our tests on 44 magnetic insulators of 3d metals, HSE06 missed the measured gap, mostly an edge of absorption, by 0.7 eV on average, and was usually too wide."}, "notes": ["The least direct gap is taken within one spin.", "HSE06's band edges were sought on its k-mesh, at points where the ground state's bands lie at or near their edges, and where its own levels pointed to a narrower gap. So a place that symmetry doesn't fix is usually taken from those bands, and is only rough.", "Coordinates of k are in the reciprocal axes of the conventional cell.", "The remaining notes are on the crystal's structure and ground state.", "r²SCAN+rVV10 can choose the wrong magnetic order, or give one to a crystal that really has none."], "values": {"band_gap_eV": 1.07, "gap_type": "indirect", "valence_top_at": "near k = (0.64, −0.34, 0.83)", "conduction_bottom_at": "near k = (0.36, −0.22, 0.59)", "least_direct_gap_eV": 1.26, "least_direct_gap_at": "near k = (0.43, −0.28, 0.92)"}, "structure": {"cell": {"a": 5.838, "c": 19.086}, "sites": [["Mn", "3a", 0, 0, 0], ["P", "3a", 0, 0, 0.2766], ["P", "3a", 0, 0, 0.3893], ["S", "9b", 0.0111, 0.3157, 0.0817], ["S", "9b", 0.0101, 0.6953, 0.9182]], "relaxed_in": "r²SCAN+rVV10", "starting_structure": "a calculated one from the Alexandria database"}, "ground_state": {"method": "r²SCAN+rVV10", "program": "dft", "energy_above_hull_meV_per_atom": 41, "band_gap_eV": 0.76, "magnetic_order": "ferromagnetic"}, "notes_on_the_results": {"notes": ["Both edges belong to the majority spin."]}, "run_times": {"this_property": ["HSE06 single point with band energies, 2 runs (9 atoms, 50 k-points, bands at 5 k-points, spin-polarised): 31 to 35 s each on 16 vCPUs (AMD EPYC).", "PBEsol+U single point, 6 runs (9 atoms, 16 k-points, spin-polarised): 5 to 9 s each on 4 vCPUs (AMD EPYC), summing to 45 s.", "PBEsol+U search for the lowest filling of the orbitals (9 atoms, 16 k-points, spin-polarised, light settings): 5 s on 4 vCPUs (AMD EPYC).", "Together these used 21 vCPU-minutes."]}}